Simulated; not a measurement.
{"material": "I4₁md NbAs(001) on P-3m1 Ag₂F(01-11)", "family": "joints between two conductors", "design": {"substrate": "Ag2F", "film": "NbAs", "fit": 1}, "method": "One abrupt interface between two stoichiometric slabs in vacuum, at 0 K, with the film strained to the substrate. Indices are on the axes of each space group's standard setting. Each crystal was relaxed beforehand in r²SCAN+rVV10 in VASP. The learned potential PET-MAD ranked its faces and endings, and with D3 chose the arrangement, and but for magnetic metals and some other magnets set the film's thinning and inner displacements and each slab's far face, which DFT holds as they are. On earlier builds of our DFT code (PAW, 480 eV, dipole correction), r²SCAN+rVV10 first relaxed up to 6 Å on each side of the interface, and the same atoms of each slab alone, for up to three pairs of endings. The reported pair is the one that then had the highest work of separation less the cost of its two cuts, which is the potential's less what the bare slabs gain in DFT. The (001) of NbAs is cut with its metal outermost. Wherever its bare slab's outer plane isn't yet wholly of As, the method starts that slab again with its outer bilayer slid and turned over, so that each Nb lies over an atom of As in the next bilayer, and each As over one of Nb. The film is then joined to the substrate again. PET-MAD, with D3, tries 48 placings of the two relaxed slabs as rigid bodies, and r²SCAN+rVV10 relaxes the best. That cell ends 0.30 J/m² above the first, so the first is reported. In the reported joined cell, NbAs's outer plane is still wholly of Nb. The other bare slab is the search's own, and may not be its lowest.", "check_against_measurements": {"summary": "The works were compared with published values for 30 pairs. The 6 pairs of solid elements, whose values rest on estimated surface energies, were 0.27 J/m² off (root mean square), but the 24 of a metal on a carbide, nitride or boride, mostly measured as liquid drops and then raised by 28% (the median by which the solid metals' calculated surface energies exceed their liquids' measured surface tensions), were 1.3 J/m² too high on average, and their differences hardly beat predicting none (1.15 against 1.26 J/m²). The work functions of 41 faces, nearly all of elements, were 0.31 eV off, and 0.11 eV too low on average. Works between other compounds, and the distance, are unchecked. About a fifth of the library was added after this comparison: most of its magnets, ordered alloys and semimetals, every crystal of over 24 atoms, and those with Pr, Nd or a noble gas.", "properties": {"work of separation": {"bar": "missed, with an error in a change of 1.18 J/m², against a bar of 0.45 and 1.44 for predicting no change", "least_change_taken_as_resolved": "1.45 J/m²"}, "contact potential": {"bar": "missed, with an error in a change of 0.41 eV, against a bar of 0.30 and 0.82 for predicting no change", "least_change_taken_as_resolved": "0.45 eV"}}}, "warnings": ["Nothing tests how far the two crystals would react in time, or whether this interface could be grown. Other faces, endings or oxygen contents can give very different values."], "caution": "Some of these results are doubtful; see the notes after them.", "substrate": {"formula": "Ag2F", "space_group": "P-3m1", "lattice_lengths_A": [2.97, 2.97, 5.714], "face": "(01-11)", "cells_in_the_ending": 1, "outer_planes_before_relaxing": "Ag₂F, Ag₂F at 2.4 Å", "on_the_relaxed_bare_face": "each element's outermost atom lies at a depth of 0.0 Å for F and 0.1 Å for Ag", "bare_work_function_eV": 4.7}, "film": {"formula": "NbAs", "space_group": "I4_1md", "lattice_lengths_A": [3.454, 3.454, 11.718], "face": "(001)", "cells_in_the_ending": 1, "outer_planes_before_relaxing": "Nb, As at 1.0 Å, Nb at 2.9 Å", "on_the_relaxed_bare_face": "each element's outermost atom lies at a depth of 0.0 Å for As and 1.0 Å for Nb", "note": "The lattice lengths are the unstrained crystal's, and the bare levels the strained film's.", "bare_work_function_eV": 4.43}, "fit": "8 cells of NbAs(001) on 5 of Ag₂F(01-11), with [2-10] along [10-1-1], in 93.0 Å² and 139 atoms; the film is strained by +1.4% and −3.9% in the plane and +1.5% along its normal", "values": {"work_of_separation_J_per_m2": 1.22, "shortest_distance_across_A": 2.14, "contact_potential_eV": -0.27}, "standard_errors": {}, "definitions": {"work_of_separation_J_per_m2": "The energy to part the interface into two relaxed slabs, with the film still strained.", "shortest_distance_across_A": "The shortest distance between an atom of the substrate and one of the film.", "contact_potential_eV": "The film's work function less the substrate's, on the bare faces that join."}, "search": ["the learned potential PET-MAD, with D3's dispersion, relaxed 32 placings, and has a work of separation of 3.29 J/m² for this one, against its own bare slabs", "Ag₂F ends, before relaxing and in one cell of its face, in Ag₂F, Ag₂F at 2.4 Å", "NbAs ends, before relaxing and in one cell of its face, in Nb, As at 1.0 Å, Nb at 2.9 Å"], "other_endings": [], "bonding": "shortest distance across 2.14 Å (Nb–F, the film's atom first); contacts within 1.17 times their covalent radii and 0.7 Å of both atoms' shortest: Nb–F 10.7 per nm² at 2.14–2.26 Å, Nb–Ag 10.7 per nm² at 2.77–3.25 Å", "structure": {"cell_A": [[4.455, 6.266, 0.0], [-10.394, 6.266, 0.0], [0.0, 0.0, 35.84]], "symbols": "Ag F Ag Ag F Ag Ag F Ag Ag F Ag Ag F Ag Ag F Ag Ag F Ag Ag F Ag Ag F Ag Ag F Ag Ag F Ag Ag F Ag Ag F Ag Ag F Ag Ag F Ag Ag F Ag Ag F Ag Ag F Ag Ag F Ag Ag F Ag Ag F Ag Ag F Ag Ag F Ag Ag F Ag Ag F Ag As Nb As Nb As Nb As Nb As Nb As Nb As Nb As Nb As Nb As Nb As Nb As Nb As Nb As Nb As Nb As Nb As Nb As Nb As Nb As Nb As Nb As Nb As Nb As Nb As Nb As Nb As Nb As Nb As Nb As Nb As Nb As Nb", "substrate_atoms": 75, "positions_from_the_learned_potential_A": [[-5.94, 12.35, 7.14], [-4.45, 10.41, 6.99], [-5.95, 8.5, 7.22], [-4.45, 11.37, 9.45], [-5.93, 9.47, 9.54], [-4.46, 7.5, 9.58], [-5.94, 10.33, 11.8], [-4.45, 8.38, 11.87], [-5.94, 6.43, 11.93], [-4.46, 9.3, 14.04], [-5.96, 7.37, 14.21], [-5.95, 11.73, 14.31], [-6.1, 7.37, 16.57], [-8.74, 5.84, 17.63], [-5.21, 10.01, 16.56], [-7.42, 6.08, 7.14], [-5.94, 4.15, 6.99], [-2.98, 8.5, 7.22], [-5.94, 5.1, 9.45], [-2.96, 9.47, 9.54], [-1.49, 7.5, 9.58], [-2.97, 10.33, 11.8], [-1.48, 8.38, 11.87], [-2.97, 6.43, 11.93], [-1.52, 9.36, 14.1], [-3.0, 7.28, 14.51], [-7.52, 5.39, 14.42], [-3.0, 8.64, 16.45], [-3.6, 6.6, 17.59], [-5.98, 4.59, 16.66], [-4.45, 6.08, 7.14], [-2.97, 4.15, 6.99], [-0.01, 8.5, 7.22], [-2.97, 5.1, 9.45], [-4.45, 3.2, 9.54], [1.48, 7.5, 9.58], [-4.45, 4.06, 11.8], [-2.97, 2.11, 11.87], [-0.0, 6.43, 11.93], [-2.98, 3.03, 14.16], [-0.04, 7.33, 14.4], [-4.5, 5.42, 14.32], [-0.32, 8.32, 16.46], [-1.28, 5.92, 17.7], [-3.15, 4.36, 16.6], [1.49, 6.08, 7.14], [-7.42, 10.41, 6.99], [1.48, 2.23, 7.22], [2.97, 5.1, 9.45], [1.49, 3.2, 9.54], [-7.43, 7.5, 9.58], [1.48, 4.06, 11.8], [-7.42, 8.38, 11.87], [-8.91, 6.43, 11.93], [-7.38, 9.34, 14.16], [-8.93, 7.34, 14.45], [1.53, 5.5, 14.16], [-8.71, 8.39, 16.57], [3.77, 6.56, 17.62], [2.75, 4.57, 16.52], [-1.48, 6.08, 7.14], [0.0, 4.15, 6.99], [-1.49, 2.23, 7.22], [0.0, 5.1, 9.45], [-1.48, 3.2, 9.54], [-0.01, 1.24, 9.58], [-1.48, 4.06, 11.8], [-0.0, 2.11, 11.87], [2.97, 6.43, 11.93], [0.02, 3.06, 14.09], [-1.5, 1.12, 14.67], [-1.55, 5.4, 14.26], [-1.28, 2.4, 16.65], [1.42, 7.21, 17.68], [0.15, 4.59, 16.35], [-7.36, 10.52, 28.85], [-8.1, 8.17, 27.89], [-6.61, 8.95, 25.88], [1.55, 3.47, 24.87], [-8.09, 8.16, 22.93], [-7.37, 10.5, 21.93], [-5.86, 11.22, 19.98], [2.29, 5.77, 19.03], [1.55, 7.39, 28.85], [0.81, 5.04, 27.89], [2.3, 5.82, 25.88], [0.07, 6.6, 24.87], [0.81, 5.03, 22.94], [1.55, 7.38, 21.97], [-1.41, 1.91, 20.02], [-3.65, 2.66, 19.01], [0.07, 2.69, 28.85], [3.78, 6.61, 27.89], [-9.58, 7.38, 25.88], [-1.42, 1.9, 24.87], [3.79, 6.59, 22.93], [0.07, 2.68, 21.95], [1.53, 3.43, 19.94], [-0.67, 4.21, 19.01], [-2.9, 8.95, 28.85], [-3.64, 6.61, 27.89], [-2.16, 7.38, 25.88], [-4.39, 8.17, 24.87], [-3.65, 6.6, 22.92], [-2.9, 8.96, 21.91], [-1.4, 9.76, 19.92], [-3.59, 10.51, 18.9], [-4.39, 4.25, 28.85], [-0.67, 8.17, 27.89], [-3.64, 2.68, 25.88], [-1.42, 9.73, 24.87], [-0.69, 8.16, 22.94], [-4.4, 4.24, 21.94], [-2.9, 5.0, 20.0], [-5.09, 5.84, 18.99], [-1.42, 5.82, 28.85], [-2.16, 3.47, 27.89], [-0.67, 4.25, 25.88], [-2.9, 5.03, 24.87], [-2.17, 3.46, 22.94], [-1.43, 5.81, 21.97], [0.06, 6.59, 20.06], [-2.14, 7.45, 18.98], [-8.84, 5.82, 28.85], [-5.13, 9.74, 27.89], [-3.64, 10.52, 25.88], [-5.87, 11.3, 24.87], [-5.12, 9.74, 22.92], [-8.84, 5.82, 21.92], [-7.32, 6.61, 19.95], [-9.6, 7.35, 19.0], [-5.87, 7.39, 28.85], [-6.61, 5.04, 27.89], [-5.13, 5.82, 25.88], [-7.36, 6.6, 24.87], [-6.62, 5.04, 22.92], [-5.86, 7.39, 21.92], [-4.41, 8.23, 19.92], [-6.67, 8.96, 18.91]], "relaxed_positions_A": [[-5.94, 12.35, 7.14], [-4.45, 10.41, 6.99], [-5.95, 8.5, 7.22], [-4.45, 11.37, 9.45], [-5.93, 9.47, 9.54], [-4.46, 7.5, 9.58], [-5.94, 10.33, 11.8], [-4.45, 8.38, 11.87], [-5.94, 6.43, 11.93], [-4.46, 9.32, 14.04], [-5.97, 7.39, 14.18], [-5.94, 11.72, 14.3], [-6.19, 7.29, 16.59], [-8.72, 5.83, 17.64], [-5.24, 9.97, 16.56], [-7.42, 6.08, 7.14], [-5.94, 4.15, 6.99], [-2.98, 8.5, 7.22], [-5.94, 5.1, 9.45], [-2.96, 9.47, 9.54], [-1.49, 7.5, 9.58], [-2.97, 10.33, 11.8], [-1.48, 8.38, 11.87], [-2.97, 6.43, 11.93], [-1.53, 9.38, 14.09], [-3.01, 7.31, 14.43], [-7.51, 5.4, 14.42], [-3.02, 8.62, 16.44], [-3.64, 6.61, 17.58], [-5.96, 4.53, 16.65], [-4.45, 6.08, 7.14], [-2.97, 4.15, 6.99], [-0.01, 8.5, 7.22], [-2.97, 5.1, 9.45], [-4.45, 3.2, 9.54], [1.48, 7.5, 9.58], [-4.45, 4.06, 11.8], [-2.97, 2.11, 11.87], [0.0, 6.43, 11.93], [-3.0, 3.05, 14.15], [-0.03, 7.37, 14.33], [-4.5, 5.42, 14.32], [-0.35, 8.25, 16.46], [-1.32, 5.88, 17.73], [-3.17, 4.31, 16.62], [1.49, 6.08, 7.14], [-7.42, 10.41, 6.99], [1.48, 2.23, 7.22], [2.97, 5.1, 9.45], [1.49, 3.2, 9.54], [-7.43, 7.5, 9.58], [1.48, 4.06, 11.8], [-7.42, 8.38, 11.87], [-8.91, 6.43, 11.93], [-7.38, 9.35, 14.15], [-8.94, 7.39, 14.38], [1.54, 5.51, 14.14], [-8.75, 8.43, 16.58], [3.79, 6.54, 17.6], [2.74, 4.59, 16.48], [-1.48, 6.08, 7.14], [0.0, 4.15, 6.99], [-1.49, 2.23, 7.22], [0.0, 5.1, 9.45], [-1.48, 3.2, 9.54], [-0.01, 1.24, 9.58], [-1.48, 4.06, 11.8], [0.0, 2.11, 11.87], [2.97, 6.43, 11.93], [0.01, 3.09, 14.08], [-1.48, 1.16, 14.65], [-1.56, 5.41, 14.25], [-1.26, 2.43, 16.67], [1.44, 7.18, 17.67], [0.14, 4.65, 16.31], [-7.34, 10.5, 28.9], [-8.08, 8.15, 27.94], [-6.6, 8.93, 25.93], [1.57, 3.45, 24.92], [-8.08, 8.14, 22.97], [-7.35, 10.49, 21.96], [-5.86, 11.2, 19.99], [2.31, 5.76, 19.01], [1.56, 7.37, 28.9], [0.83, 5.02, 27.94], [2.31, 5.8, 25.93], [0.08, 6.58, 24.92], [0.82, 5.0, 22.98], [1.56, 7.35, 21.99], [-1.39, 1.9, 20.03], [-3.64, 2.64, 18.99], [0.08, 2.67, 28.9], [3.8, 6.59, 27.94], [-9.57, 7.36, 25.93], [-1.4, 1.88, 24.92], [3.8, 6.57, 22.97], [0.09, 2.66, 21.97], [1.55, 3.42, 19.95], [-0.65, 4.16, 18.98], [-2.89, 8.93, 28.9], [-3.63, 6.59, 27.94], [-2.15, 7.36, 25.93], [-4.37, 8.15, 24.92], [-3.64, 6.59, 22.96], [-2.89, 8.94, 21.94], [-1.39, 9.74, 19.92], [-3.57, 10.51, 18.91], [-4.37, 4.23, 28.9], [-0.66, 8.15, 27.94], [-3.63, 2.66, 25.93], [-1.4, 9.71, 24.92], [-0.67, 8.15, 22.97], [-4.38, 4.22, 21.97], [-2.88, 4.94, 20.02], [-5.06, 5.82, 18.99], [-1.4, 5.8, 28.9], [-2.14, 3.45, 27.94], [-0.66, 4.23, 25.93], [-2.89, 5.01, 24.92], [-2.15, 3.44, 22.98], [-1.41, 5.79, 21.99], [0.06, 6.57, 20.07], [-2.17, 7.42, 18.97], [-8.83, 5.8, 28.9], [-5.11, 9.72, 27.94], [-3.63, 10.49, 25.93], [-5.86, 11.28, 24.92], [-5.11, 9.72, 22.96], [-8.82, 5.8, 21.94], [-7.29, 6.62, 19.96], [-9.6, 7.33, 18.98], [-5.86, 7.37, 28.9], [-6.6, 5.02, 27.94], [-5.12, 5.8, 25.93], [-7.34, 6.58, 24.92], [-6.61, 5.02, 22.96], [-5.85, 7.37, 21.95], [-4.41, 8.23, 19.94], [-6.67, 8.95, 18.93]], "largest_force_eV_per_A": 0.062}, "notes_on_the_results": {"warnings": ["The joined cell has rearranged, moving an atom of F in Ag₂F by 1.7 Å, and another search could end elsewhere.", "Alone, the slab of NbAs has rearranged, moving an atom of Nb by 2.1 Å. Its bare levels are that slab's, and the work is measured against it.", "The new slab is one more start, and not a search of the face's reconstructions, and the second joined cell is one more placing. A lower joined cell would have a higher work, and could have another line-up and dipole. The comparison with measurements had each search's own bare slabs and joined cell, so it doesn't test a work that is found this way."]}, "run_times": ["structure search with the learned potential PET-MAD and D3 (139 atoms): 328 s on 16 vCPUs (AMD EPYC).", "r²SCAN+rVV10 relaxation of a slab in our DFT code, 3 runs (64 to 139 atoms): 77 to 378 s each on 16 vCPUs (AMD EPYC, Intel Xeon).", "r²SCAN+rVV10 single point of a slab in our DFT code, 3 runs (64 to 139 atoms): 82 to 325 s each on 16 vCPUs (AMD EPYC, Intel Xeon).", "r²SCAN+rVV10 single point of a slab in our DFT code, 2 runs (139 atoms): 180 to 221 s each on 32 vCPUs (AMD EPYC).", "r²SCAN+rVV10 single point of a slab in our DFT code, 3 runs (64 to 75 atoms): 105 to 125 s each on 16 vCPUs (Intel Xeon).", "r²SCAN+rVV10 relaxation of a slab in our DFT code (64 atoms): 164 s on 8 vCPUs (AMD EPYC).", "search of a film's placings with the learned potential PET-MAD and D3 (139 atoms): 45 s on 16 vCPUs (Intel Xeon).", "r²SCAN+rVV10 relaxation of a slab in our DFT code (139 atoms): 288 s on 16 vCPUs (AMD EPYC)."]}